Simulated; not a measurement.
{"formula": "RbHoSe2", "space_group": "R-3m", "property": "lattice thermal conductivity", "of": {"temperature_K": 300}, "method": {"name": "the phonons' Boltzmann equation with three-phonon, four-phonon and isotope scattering, and wave-like tunnelling between branches, on forces from r²SCAN+rVV10", "program": "Our DFT code, phono3py 4.13 and FourPhonon 1.3, with our own scripts for the force constants", "known_error": "In our test of r²SCAN near 300 K on 44 crystals that are bonded in three dimensions, it lay typically 13% above single crystals' measured values and 50% above polycrystals', and one in ten was off by a factor of 2."}, "notes": ["The conductivity is a mean over directions, for the perfect lattice as it is at 0 K, whether or not that survives to this temperature.", "The force constants were fitted to the forces in 108 randomly displaced supercells, with Born charges found by perturbation theory in our DFT code with r²SCAN.", "The strongest bonds set the cubic forces' share, which says little of a loosely held atom.", "The carriers' medians are weighted by the heat that each mode carries, and that of the free path needn't be the product of the other two. These medians follow whichever modes still carry the heat, so more scattering can raise them.", "Branches are counted from the lowest at each wavevector.", "The phonons' mesh has 3,969 wavevectors, and a listed mode's share of the heat is that of all its equivalent wavevectors together. The modes nearest Γ also stand for the longer waves that the mesh misses, so their shares, and those of the lowest frequencies, depend on the mesh.", "Tunnelling between branches is in the conductivity, and is left out of the shares of the heat and of the medians.", "The grains' walls are taken to scatter every phonon. The values by axis within one grain include tunnelling.", "The 4f levels of Ho, which scatter phonons and hold heat in a real crystal, are left out.", "Wavevectors q are in the reciprocal axes of the conventional cell.", "Our tests of these vibrations against measurement had no crystal with a partly filled 4f shell in the core.", "The remaining notes are on the crystal's structure and ground state.", "Ho is calculated as trivalent, with its 4f electrons held in the core, so their moment and levels are left out. Its PAW file is pslibrary's, regenerated with an added f projector that was set by agreement with VASP.", "The gap in r²SCAN+rVV10 is usually too narrow, but the 4f levels that are left out, above all Pr's and Tb's, can really lie inside a wide gap, and make the real one narrower still."], "caution": "Some of these results are doubtful; see the notes after them.", "structure": {"cell": {"a": 4.168, "c": 23.672}, "sites": [["Rb", "3a", 0, 0, 0], ["Ho", "3b", 0, 0, 0.5], ["Se", "6c", 0, 0, 0.2321]], "relaxed_in": "r²SCAN+rVV10", "starting_structure": "a measured one from the Crystallography Open Database"}, "values": {"conductivity_W_per_m_K": 3.4, "conductivity_by_axis_W_per_m_K": {"a": 4.0, "b": 4.0, "c": 2.3}, "isotopically_pure_conductivity_W_per_m_K": 3.5, "conductivity_in_100_nm_grains_W_per_m_K": 2.6, "conductivity_by_axis_within_one_100_nm_grain_W_per_m_K": {"a": 3.1, "b": 3.1, "c": 1.6}, "frequency_below_which_heat_is_carried_in_100_nm_grains_cm-1": {"50%": 58, "90%": 115}, "percent_of_heat_by_the_lowest_three_branches_in_100_nm_grains": 73, "lattice_thermal_diffusivity_mm2_per_s": 2.5, "isochoric_heat_capacity_MJ_per_m3_K": 1.36, "heat_carriers": {"median_free_path_nm": 18, "median_speed_km_per_s": 1.7, "median_lifetime_ps": 11, "percent_of_heat_capacity_that_carries_half_the_heat": 4.8}, "frequency_below_which_heat_is_carried_cm-1": {"50%": 53, "90%": 105}, "percent_of_heat_by_frequency_cm-1": {"0 to 20": 15, "20 to 40": 17, "40 to 60": 29, "60 to 80": 20, "80 to 100": 7, "100 to 120": 4, "120 to 140": 1, "140 to 160": 4, "over 160": 3}, "percent_of_heat_by_branch": {"1": 30, "2": 27, "3": 21, "4": 4, "5": 7, "6": 4, "7 to 12": 8}, "modes_that_carry_the_most_heat": [{"branch": 1, "at": "q = (0, 1/21, 1/3)", "equivalent_wavevectors": 6, "frequency_cm-1": 14, "speed_km_per_s": 2.2, "lifetime_ps": 150, "percent_of_heat": 1.9}, {"branch": 2, "at": "q = (1/21, 0, 1/3)", "equivalent_wavevectors": 6, "frequency_cm-1": 14, "speed_km_per_s": 2.2, "lifetime_ps": 140, "percent_of_heat": 1.8}, {"branch": 3, "at": "q = (1/21, 0, 0)", "equivalent_wavevectors": 6, "frequency_cm-1": 17, "speed_km_per_s": 3.9, "lifetime_ps": 41, "percent_of_heat": 1.7}, {"branch": 3, "at": "q = (0, 0, 1/3)", "equivalent_wavevectors": 2, "frequency_cm-1": 17, "speed_km_per_s": 3.6, "lifetime_ps": 110, "percent_of_heat": 1.6}, {"branch": 2, "at": "q = (1/21, 0, 0)", "equivalent_wavevectors": 6, "frequency_cm-1": 10, "speed_km_per_s": 2.4, "lifetime_ps": 89, "percent_of_heat": 1.4}, {"branch": 1, "at": "q = (1/21, 0, 1/3)", "equivalent_wavevectors": 6, "frequency_cm-1": 12, "speed_km_per_s": 1.8, "lifetime_ps": 140, "percent_of_heat": 1.1}, {"branch": 3, "at": "q = (0, 1/21, 1/3)", "equivalent_wavevectors": 6, "frequency_cm-1": 22, "speed_km_per_s": 3.4, "lifetime_ps": 29, "percent_of_heat": 0.9}, {"branch": 3, "at": "q = (2/21, 1/21, 0)", "equivalent_wavevectors": 12, "frequency_cm-1": 44, "speed_km_per_s": 3.5, "lifetime_ps": 19, "percent_of_heat": 0.9}], "heat_capacity_weighted_anharmonic_linewidth_percent_of_frequency": 1.2, "cubic_forces_at_classical_thermal_displacements_percent_of_harmonic": 21, "four_phonon_percent_of_heat_carrying_phonons_scattering": 9, "tunnelling_percent_of_conductivity": 2}, "ground_state": {"method": "r²SCAN+rVV10", "program": "our DFT code", "energy_above_hull_meV_per_atom": 0, "magnetic_order_without_4f_moments": "none"}, "notes_on_the_results": {"notes": ["The conductivity would be 11% higher without four-phonon scattering, and 2% lower in the relaxation-time approximation.", "Our own correction for the longest sound waves, which phono3py's mesh samples poorly, gives 5% of the conductivity.", "By the fitted force constants, the lowest optical mode at Γ is 72 cm⁻¹, moving the atoms mostly perpendicular to c, with 75% of its kinetic energy on Rb and 23% on Ho; and the lowest mode of the waves that double the cell, at q = (0, 0, 3/2), is 34 cm⁻¹, moving the atoms mostly perpendicular to c, with 60% of its kinetic energy on Ho and 40% on Se. Under 40 cm⁻¹ the fit can be off by tens of cm⁻¹, and can hide a weak instability. A mode can be low because its atoms are heavy, so these shares needn't show which atom is held most loosely.", "A separate calculation of its harmonic spectrum, by frozen waves, found no imaginary mode at its own wavevectors."]}, "run_times": {"this_property": ["Drawing of randomly displaced supercells: 1 s on 4 vCPUs (AMD EPYC).", "Our DFT code, r²SCAN+rVV10 single point, 60 runs: from 10 s (32 atoms, 2×2×2 k-mesh) to 46 s (32 atoms, 24 k-points) on 16 vCPUs (AMD EPYC), summing to 15 min.", "Our DFT code, r²SCAN+rVV10 single point, 52 runs: from 13 s (16 atoms, 2×2×2 k-mesh) to 33 s (24 atoms, 9 k-points) on 4 vCPUs (AMD EPYC), summing to 20 min.", "Our DFT code, r²SCAN DFPT permittivity and Born charges with their ground state (4 atoms, 100 k-points, 240-point k-mesh for the field's response in a reduced basis, 1,920-point k-mesh for the sum of the electric susceptibility): 3.0 min on 4 vCPUs (AMD EPYC).", "phono3py and FourPhonon, phonon Boltzmann transport with three-phonon scattering and randomly sampled four-phonon processes, after a fit of force constants to given forces (4 atoms, 3,969 three-phonon q-points): 3.5 min on 16 vCPUs (AMD EPYC).", "Together these used 6.5 vCPU-hours."]}}